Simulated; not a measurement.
{"formula": "K3NaTl4Br8", "space_group": "R-3m", "property": "refractive index and optical absorption", "method": {"name": "r²SCAN+rVV10 by independent particles, moved to HSE06's gap, without excitons, local fields, phonons or spin–orbit coupling", "program": "dft", "known_error": "In our tests on 54 crystals with direct gaps over 1.2 eV, it missed the refractive index measured below the gap by 3% on average, while Abbe numbers were about a quarter too high, and absorption near the edge was often only half the measured."}, "notes": ["If p, d or f levels of Tl form a band edge, spin–orbit coupling mixes them, which can shrink the spread between polarisations.", "The onsets share the error of HSE06's gap. In our tests on ten halides of Tl or Pb, HSE06 without spin–orbit coupling missed the measured gap by 0.3 eV on average, either way.", "In our tests on five halides of Tl or Pb, HSE06's gap with the coupling was 0.4 to 1.0 eV narrower than the measured one.", "Coordinates of k are in the reciprocal axes of the conventional cell.", "The remaining notes are on the crystal's structure and ground state.", "Without spin–orbit coupling, the gap in r²SCAN+rVV10 of a halide of Tl or Pb is typically about 10% too narrow.", "With spin–orbit coupling a gap in r²SCAN+rVV10 is usually too narrow, so it needn't be nearer the real one than the gap without."], "caution": "Some of these results are doubtful; see the notes after them.", "values": {"refractive_index_at_long_wavelengths": 1.9, "electronic_permittivity": 3.63, "refractive_index_at_589_nm": 1.97, "refractive_index_at_589_nm_by_polarisation": {"across c": 1.96, "along c": 1.98}, "birefringence_at_long_wavelengths": 0.023, "birefringence_at_589_nm": 0.027, "abbe_number": 21, "onset_of_direct_absorption_at_1_per_μm_eV": 4.13, "onset_above_band_gap_eV": 0.17, "onset_of_direct_absorption_at_10_per_μm_eV": 4.82, "direct_absorption_at_589_nm_per_μm": 0, "efficiency_of_an_ideal_solar_cell_0.5_μm_thick_by_direct_absorption_percent": 0.0}, "structure": {"cell": {"a": 9.127, "c": 22.898}, "sites": [["K", "9d", 0.5, 0, 0.5], ["Na", "3b", 0, 0, 0.5], ["Tl", "3a", 0, 0, 0], ["Tl", "9e", 0.5, 0, 0], ["Br", "6c", 0, 0, 0.2474], ["Br", "18h", 0.1606, 0.8394, 0.5779]], "relaxed_in": "r²SCAN+rVV10", "starting_structure": "a calculated one from the Alexandria database"}, "ground_state": {"method": "r²SCAN+rVV10", "program": "dft", "energy_above_hull_meV_per_atom": 30, "magnetic_order": "none"}, "notes_on_the_results": {"notes": ["Every transition is moved up by 0.48 eV, which makes the least direct gap 3.96 eV, as in HSE06. That is also its band gap. The calculated cell is nearly 4 copies of a smaller one, whose bands it folds together, so the least direct gap here may be an indirect gap of that smaller cell.", "The transition across r²SCAN+rVV10's least direct gap, at the zone-boundary point k = (0, 0, 1.5) in this cell's folded zone, is allowed: its Kane energy 2|p|²/m is 1.51 eV, as a mean over polarisations (0.00 across c and 4.5 along c).", "Some polarisation reaches 1 per μm at 3.98 eV, and at 4.55 eV all of them do, a spread of 0.57 eV. By axis, it is first reached at 4.55 eV across c and 3.98 eV along c.", "Up to 11 eV, the mean ε₂, smoothed by 0.1 eV, has peaks of 6.7 at 6.6 eV, 5.5 at 7.5 eV and 3.4 at 9.0 eV.", "Spin–orbit coupling, which is left out, narrows the band gap by 0.22 eV, and may move the onsets by as much."]}, "run_times": {"this_property": ["HSE06 single point (16 atoms, 2×2×2 k-mesh): 13 s on 16 vCPUs (Intel Xeon).", "r²SCAN+rVV10 single point with independent-particle optics (16 atoms, 3×3×3 k-mesh, 166 bands, k·p interpolation between the k-points): 1.8 min on 4 vCPUs (Intel Xeon).", "r²SCAN+rVV10 single point with independent-particle optics (16 atoms, 3×3×3 k-mesh, 1 k-point for the optics, 38 empty bands): 61 s on 4 vCPUs (Intel Xeon).", "Together these used 15 vCPU-minutes."]}}